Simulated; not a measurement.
{"material": "amorphous As₃₂Ge₃₂Te₃₆", "family": "selector and phase-change alloys", "design": {"base": "Te", "second": "Ge", "second_percent": 32, "third": "As", "third_percent": 32, "fourth": null, "fourth_percent": 0}, "nominal_atomic_percent": {"As": 32.0, "Ge": 32.0, "Te": 36.0}, "method": "One cell of this glass, which learned potentials quenched from the melt and DFT then relaxed. One cell's values scatter about the glass's. The melts were cooled under a load, which was chosen to bring six trial glasses near their measured densities. So fast a quench leaves more disorder than a real glass has, and the composition may really crystallise or unmix. VASP then calculated the cells in r²SCAN+rVV10 at one k-point, without spin. A cell counts as relaxed if no force is over 0.15 eV/Å. A learned potential proposes how the ions follow a strain or a field, and directions in which it slides are pinned. That can leave one cell's modulus a fifth too high. The moduli are Voigt's averages, an upper bound. Neighbours are counted within 0.4 Å of the sum of their covalent radii but not across four-membered rings, and their means are over the atoms. The mean bond length averages each kind of bond's median. The formation energy is from the elements' crystals and molecules, whose runs had their own cutoff and k-meshes, with no correction. The electrons' responses are plain r²SCAN's. The spectrum is of independent electrons on a finer mesh, with the empty bands raised by HSE06's shift. Tauc's line is fitted where α is 100,000 to 400,000 per cm. The index is at 1550 nm, from that spectrum alone. The index leaves out the defects' absorption, below the Tauc gap or under 0.25 eV in r²SCAN. A nearly gapless cell's index can be a fifth from the others'.", "check_against_measurements": {"summary": "Against measurements on chalcogenide films and glasses, this method's mean error, and its root-mean-square error in a change, were: density 3% low and 4% (32 cases, and 1 with no value); Young's modulus 14% low and 20% (32 cases); index 7% high and 11% (18 cases); dielectric constant κ 4% high and 24% (8 cases, and 2 with no value); Tauc gap 22% low and 29% (27 cases). Over amorphous materials of all sorts, they were 1% high and 2% for 50 bond lengths, and 1% high and 13% for 53 coordination numbers. Between like materials the Tauc gap did no better than predicting no change. There were too few cases to judge dielectric constant κ. No formation energy or thermal conductivity was compared.", "properties": {"density": {"bar": "met", "least_change_taken_as_resolved": "10%"}, "Young's modulus": {"bar": "missed, with an error in a change of 20%, against a bar of 13% and 44% for predicting no change", "least_change_taken_as_resolved": "22%"}, "refractive index": {"bar": "missed, with an error in a change of 11%, against a bar of 3.5% and 22% for predicting no change", "least_change_taken_as_resolved": "13%"}, "mean bond length": {"bar": "missed, with an error in a change of 2.7% among films, against a bar of 2% and 22% for predicting no change", "least_change_taken_as_resolved": "4%"}, "mean coordination number": {"bar": "missed, with an error in a change of 13% (15% among films), against a bar of 10% and 69% for predicting no change", "least_change_taken_as_resolved": "17%"}}, "failed": {"Tauc gap, between like materials": "an error in a change of 29%, against a bar of 9% and 24% for predicting no change"}}, "atoms_in_the_cell": {"As": 32, "Ge": 32, "Te": 36}, "density_g_per_cm3": 5.225, "youngs_modulus_gpa": 32.815, "mean_coordination": 2.98, "mean_bond_length_angstrom": 2.57, "formation_energy_ev_per_atom": 0.072, "bulk_modulus_gpa": 22.635, "shear_modulus_gpa": 13.039, "failures": [], "structure_from_the_learned_potential": {"cubic_cell_side_angstrom": 14.322, "positions_angstrom": {"As": [[6.414, 12.27, 13.444], [9.066, 2.157, 9.233], [6.837, 1.425, 8.507], [12.758, 11.017, 5.456], [4.706, 11.007, 4.403], [2.754, 5.376, 9.038], [12.382, 13.67, 0.365], [12.751, 8.025, 11.758], [8.845, 2.922, 0.378], [1.727, 0.935, 0.509], [6.475, 6.579, 10.037], [5.173, 8.422, 9.008], [8.766, 8.897, 12.163], [2.196, 6.663, 1.274], [3.952, 13.365, 10.179], [0.358, 11.231, 10.335], [6.412, 8.106, 12.047], [8.224, 3.861, 10.816], [12.763, 11.247, 0.072], [13.462, 5.809, 11.066], [1.054, 12.597, 8.421], [7.301, 2.699, 3.623], [11.489, 12.457, 3.899], [5.502, 1.853, 12.535], [13.272, 7.543, 14.127], [7.945, 2.175, 12.587], [4.762, 4.778, 10.353], [3.3, 7.43, 7.758], [1.483, 13.656, 12.956], [2.5, 0.768, 11.217], [10.652, 10.256, 6.538], [1.241, 8.541, 14.274]], "Ge": [[7.366, 4.597, 1.603], [13.306, 12.789, 7.102], [0.032, 14.001, 1.802], [11.281, 10.766, 2.039], [13.805, 5.349, 2.831], [1.542, 6.18, 11.008], [10.404, 7.259, 11.38], [13.843, 3.773, 6.095], [7.448, 1.322, 1.561], [10.789, 1.973, 3.353], [11.553, 8.459, 3.034], [12.712, 5.829, 8.745], [4.91, 3.004, 3.576], [3.728, 14.172, 1.431], [3.63, 8.167, 2.631], [11.13, 9.963, 9.069], [12.784, 0.332, 3.579], [14.152, 5.207, 0.306], [7.48, 13.085, 11.42], [5.928, 0.423, 10.564], [4.527, 6.209, 5.936], [5.455, 3.437, 8.359], [3.847, 5.842, 13.896], [3.46, 4.137, 5.184], [6.855, 11.278, 7.414], [7.721, 0.426, 4.986], [12.749, 12.606, 10.923], [9.729, 3.611, 7.246], [5.767, 0.192, 0.05], [13.485, 14.252, 12.595], [3.433, 11.914, 2.383], [8.896, 8.313, 0.271]], "Te": [[1.346, 3.664, 3.674], [12.171, 3.306, 8.426], [12.59, 3.083, 0.286], [0.659, 0.719, 9.349], [14.092, 7.91, 3.353], [6.74, 5.026, 6.717], [4.208, 11.686, 12.2], [8.89, 13.83, 2.671], [8.725, 10.594, 1.525], [11.805, 4.423, 4.387], [6.908, 8.718, 7.066], [4.569, 9.995, 1.012], [10.214, 4.838, 12.236], [4.543, 12.301, 6.699], [10.156, 1.256, 5.911], [11.307, 13.15, 8.804], [10.163, 8.065, 5.212], [12.873, 2.341, 11.951], [2.689, 9.378, 4.757], [5.671, 6.968, 3.687], [10.402, 6.593, 1.552], [1.891, 4.294, 12.851], [3.398, 2.384, 7.096], [14.143, 6.496, 6.755], [7.786, 11.02, 9.879], [6.648, 6.956, 0.122], [2.549, 8.343, 11.961], [13.789, 9.482, 8.584], [0.846, 11.665, 2.699], [14.141, 0.57, 5.802], [8.72, 12.037, 5.785], [11.012, 11.249, 12.385], [10.364, 7.126, 8.758], [3.887, 0.642, 3.88], [4.805, 3.645, 1.018], [9.511, 14.272, 12.465]]}}, "structure_relaxed_by_dft": {"cubic_cell_side_angstrom": 14.359, "positions_angstrom": {"As": [[6.452, 12.311, 13.451], [9.011, 2.286, 9.218], [6.804, 1.446, 8.507], [12.938, 11.02, 5.639], [4.632, 10.953, 4.637], [2.663, 5.379, 9.12], [12.502, 13.654, 0.411], [12.849, 8.026, 11.746], [8.842, 3.024, 0.333], [1.804, 0.905, 0.636], [6.381, 6.579, 9.953], [5.0, 8.436, 9.034], [8.775, 8.976, 12.061], [2.29, 6.664, 1.409], [3.958, 13.48, 10.208], [0.482, 11.283, 10.459], [6.389, 8.207, 11.886], [8.187, 4.012, 10.795], [12.847, 11.229, 0.18], [13.467, 5.76, 11.037], [1.067, 12.737, 8.564], [7.459, 2.954, 3.512], [11.546, 12.421, 4.077], [5.546, 1.877, 12.541], [13.235, 7.554, 14.167], [7.979, 2.276, 12.575], [4.696, 4.781, 10.393], [3.204, 7.4, 7.717], [1.589, 13.651, 13.1], [2.547, 0.804, 11.407], [10.776, 10.463, 6.676], [1.18, 8.535, 0.151]], "Ge": [[7.312, 4.672, 1.581], [13.354, 12.885, 7.238], [0.091, 13.992, 1.895], [11.331, 10.797, 2.148], [14.082, 5.334, 2.749], [1.497, 6.233, 11.105], [10.47, 7.327, 11.381], [13.903, 3.782, 6.03], [7.503, 1.38, 1.536], [10.775, 1.798, 3.41], [11.523, 8.476, 3.092], [12.762, 5.802, 8.686], [5.053, 3.055, 3.534], [3.811, 14.149, 1.517], [3.756, 8.157, 2.671], [11.62, 9.784, 8.985], [12.811, 0.218, 3.638], [13.956, 5.15, 0.21], [7.559, 13.111, 11.433], [5.995, 0.419, 10.594], [4.531, 6.251, 5.902], [5.373, 3.445, 8.37], [3.84, 5.928, 13.939], [3.507, 4.173, 5.064], [6.589, 11.488, 7.411], [7.639, 0.303, 4.95], [12.762, 12.471, 11.001], [9.733, 3.553, 7.101], [5.8, 0.201, 0.044], [13.596, 14.152, 12.644], [3.447, 11.898, 2.538], [8.88, 8.356, 0.16]], "Te": [[1.441, 3.461, 3.573], [12.198, 3.269, 8.294], [12.484, 2.987, 0.25], [0.749, 0.865, 9.524], [14.115, 7.958, 3.222], [6.7, 4.992, 6.737], [4.307, 11.702, 12.114], [8.965, 13.89, 2.642], [8.794, 10.696, 1.389], [11.98, 4.366, 4.118], [6.78, 8.886, 7.155], [4.597, 10.045, 1.076], [10.253, 4.866, 12.18], [4.05, 12.081, 6.975], [10.135, 1.06, 5.997], [11.401, 13.357, 8.949], [10.244, 8.231, 5.331], [12.884, 2.197, 11.964], [2.643, 9.201, 4.794], [5.828, 6.977, 3.725], [10.3, 6.671, 1.619], [1.742, 4.346, 13.035], [3.275, 2.506, 7.059], [14.203, 6.526, 6.708], [7.904, 11.184, 9.711], [6.675, 6.884, 14.179], [2.416, 8.413, 12.154], [14.317, 9.406, 8.655], [0.848, 11.641, 2.78], [14.184, 0.569, 5.836], [7.832, 11.997, 5.228], [11.032, 11.24, 12.583], [10.5, 7.201, 8.732], [4.188, 0.61, 3.956], [4.783, 3.682, 0.973], [9.541, 0.058, 12.463]]}}, "run_times": ["melt and quench on a learned NEP in LAMMPS, and an anneal on PET-MAD-S 1.6, 6 runs (100 atoms): 727 to 826 s each on 4 vCPUs (Intel Xeon).", "r²SCAN+rVV10 relaxation in VASP, 6 runs (100 atoms): 860 to 2,085 s each on 16 vCPUs (AMD EPYC).", "r²SCAN response to a field in VASP, 4 runs (100 atoms): 1,887 to 5,105 s each on 16 vCPUs (AMD EPYC).", "r²SCAN+rVV10 force constants in VASP, 4 runs (100 atoms): 487 to 1,047 s each on 16 vCPUs (AMD EPYC).", "r²SCAN+rVV10 elastic constants in VASP, 6 runs (100 atoms): 668 to 1,158 s each on 16 vCPUs (AMD EPYC).", "HSE06 levels in VASP, 4 runs (100 atoms): 201 to 338 s each on 16 vCPUs (AMD EPYC).", "r²SCAN optical spectrum in VASP, 4 runs (100 atoms): 419 to 631 s each on 16 vCPUs (AMD EPYC)."]}